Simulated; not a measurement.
{"formula": "Na2MgSi", "space_group": "P6_3/mmc", "property": "elastic stiffness", "method": {"name": "r²SCAN, from the stresses under strains of about 1% with the atoms relaxed, at 0 K", "program": "dft", "known_error": "In our tests of r²SCAN on semiconductors and insulators without moments, the bulk modulus was typically 6% from the measured one (167 crystals), and the shear modulus 4%, mostly too high (57). The strained cells have tetrahedra with Blöchl's correction."}, "notes": ["The constants are the independent ones, in Voigt's notation, with x along a and y in the plane of a and b.", "The first three moduli are a polycrystal's, as Hill's means of Reuss's and Voigt's bounds, and they give the sound speeds and the Debye temperature. The hydrostatic bulk modulus is a single crystal's, in the limit of zero pressure. The minimum conductivity is Cahill's estimate of what vibrations alone would carry in the same solid fully disordered, at high temperature, and isn't the crystal's.", "An elastically stable crystal can still have unstable vibrations."], "caution": "The crystal's structure or ground state is in some doubt; see the notes after the results.", "structure": {"cell": {"a": 4.749, "c": 9.634}, "sites": [["Na", "4f", "1/3", "2/3", 0.5791], ["Mg", "2b", 0, 0, 0.25], ["Si", "2c", "1/3", "2/3", 0.25]], "relaxed_in": "r²SCAN", "starting_structure": "a calculated one from the Alexandria database"}, "values": {"bulk_modulus_GPa": 31.0, "shear_modulus_GPa": 25.4, "young_modulus_GPa": 59.9, "poisson_ratio": 0.18, "elastically_stable": true, "elastic_constants_GPa": {"C11": 83.9, "C12": 20.0, "C13": 9.3, "C33": 47.5, "C44": 20.1}, "density_g_per_cm3": 1.74, "hydrostatic_bulk_modulus_GPa": 29.5, "bulk_modulus_bounds_GPa": [29.5, 32.5], "shear_modulus_bounds_GPa": [24.6, 26.2], "universal_anisotropy_index": 0.42, "bulk_over_shear_modulus": 1.22, "young_moduli_along_x_y_z_GPa": [78.1, 78.1, 45.8], "linear_compressibilities_along_x_y_z_per_TPa": [8.02, 8.02, 17.9], "longitudinal_sound_speed_km_per_s": 6.11, "transverse_sound_speed_km_per_s": 3.83, "mean_sound_speed_km_per_s": 4.22, "debye_temperature_K": 438, "minimum_lattice_thermal_conductivity_W_per_m_K": 0.93}, "ground_state": {"method": "r²SCAN", "program": "dft", "energy_above_hull_meV_per_atom": 5, "magnetic_order": "none"}, "notes_on_the_results": {"notes": ["The remaining notes are on the crystal's structure and ground state.", "Learned potentials relaxed some other structures of this formula and put them higher, and DFT didn't calculate them, so one may still be lower.", "In r²SCAN, a gap as narrow as this crystal's is often half the real one, or less."]}, "run_times": {"this_property": ["r²SCAN relaxation in a fixed cell for the elastic constants, 4 runs (8 atoms, 1,372 k-points): from 9 s (3 steps) to 47 s (4 steps) on 16 vCPUs (Intel Xeon), summing to 83 s."]}}